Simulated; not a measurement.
{"formula": "K3Mo10O30", "space_group": "C2/m", "property": "relaxed structure and ground state", "method": {"name": "PBE0", "program": "dft", "in_general": "The crystal is relaxed with density functional theory in a plane-wave PAW code, using PBE0, a hybrid functional with a quarter of exact exchange, with spin. DFT starts from a learned potential's guess (PET-MAD or PET-OMat) where that lies near the starting structure, and from the starting structure too where the guess goes far. A few collinear magnetic orders are tried wherever a moment survives, and the relaxation keeps the starting symmetry unless such an order lowers it. All this is at 0 K, for perfectly ordered crystals, without zero-point energy, spin–orbit coupling, a Hubbard U or long-range dispersion forces. Here r²SCAN relaxes each crystal first and searches its magnetic orders. PBE0 then relaxes it again on a coarser k-mesh, and its energy is corrected to the usual mesh by the change that r²SCAN shows between the two. In HSE06, where we tested it, that leaves an error of about 2 meV per atom in an insulator, and up to 20 in a metal. Where both functionals give a crystal no moments and a gap of over 0.15 eV, and r²SCAN shows that the coarser mesh displaces its structure, that is corrected in the same way."}, "notes": ["PBE0 began from r²SCAN's result, and ran on a coarser k-mesh. Its energy is corrected to the usual mesh by the change that r²SCAN shows between the two, which in a metal leaves it uncertain by 5 to 20 meV per atom."], "caution": "Some of these results are doubtful; see the notes after them.", "values": {"volume_Å3_per_atom": 14.53, "density_g_per_cm3": 4.14, "formation_energy_eV_per_atom": -1.968, "magnetic_order": "ferromagnetic", "net_spin_moment_μB_per_formula_unit": 0.33, "largest_atomic_spin_moment_μB": 0.06}, "structure": {"cell": {"a": 18.896, "b": 7.496, "c": 10.179, "beta": 119.96}, "sites": [["K", "2a", 0, 0, 0], ["K", "4i", 0.3143, 0, 0.7704], ["Mo", "4i", 0.2783, 0, 0.3272], ["Mo", "8j", 0.0759, 0.2449, 0.4558], ["Mo", "8j", 0.1398, 0.2501, 0.8462], ["O", "4e", 0.25, 0.25, 0], ["O", "4i", 0.0774, 0, 0.4876], ["O", "4i", 0.1432, 0, 0.8289], ["O", "4i", 0.1857, 0, 0.169], ["O", "4i", 0.2579, 0, 0.4714], ["O", "4i", 0.3442, 0, 0.19], ["O", "4i", 0.4158, 0, 0.509], ["O", "8j", 0.0383, 0.2529, 0.6469], ["O", "8j", 0.0933, 0.2775, 0.9475], ["O", "8j", 0.096, 0.2453, 0.3135], ["O", "8j", 0.1816, 0.2586, 0.6577]], "relaxed_in": "PBE0", "starting_structure": "a measured one from the Crystallography Open Database", "before_relaxation": {"space_group": "C2/m", "cell": {"a": 18.255, "b": 7.564, "c": 9.894, "beta": 117.6}, "sites": [["K", "2a", 0, 0, 0], ["K", "4i", 0.3118, 0, 0.7803], ["Mo", "4i", 0.2741, 0, 0.3264], ["Mo", "8j", 0.0795, 0.2446, 0.4572], ["Mo", "8j", 0.1385, 0.2501, 0.8463], ["O", "4e", 0.25, 0.25, 0], ["O", "4i", 0.0801, 0, 0.4891], ["O", "4i", 0.1412, 0, 0.8305], ["O", "4i", 0.1809, 0, 0.1633], ["O", "4i", 0.2502, 0, 0.474], ["O", "4i", 0.3437, 0, 0.187], ["O", "4i", 0.4109, 0, 0.5067], ["O", "8j", 0.0379, 0.254, 0.6459], ["O", "8j", 0.0884, 0.2821, 0.9508], ["O", "8j", 0.1014, 0.2444, 0.3085], ["O", "8j", 0.1853, 0.2578, 0.661]]}}, "measured": ["Measured at an unlisted temperature: a = 18.255 Å, b = 7.564 Å, c = 9.894 Å and β = 117.60° (Zeitschrift für Kristallographie 149, 127, 1979; COD 8103530). The relaxed volume is 3.2% larger. In the measured cell, the relaxed fractional coordinates put every atom within 0.16 Å of its measured place."], "notes_on_the_results": {"notes": ["Relaxed K₃Mo₁₀O₃₀: space group C2/m, 43 atoms in the primitive cell, 14.53 Å³ per atom, 4.14 g/cm³", "Neighbours: K1 has 10 O (4 at 2.94, 2 at 3.04 and 4 at 3.33 Å) [2 more O at 3.88 Å]. K2 has 7 O at 2.68 to 3.01 Å [3 more O at 3.57 to 3.64 Å]. Mo1 has 6 O (2 at 1.69, 2 at 1.94 and 2 at 2.29 to 2.32 Å, the nearest two 105° apart) [MoO₆ octahedron, uneven bonds, angles 72 to 105°]. Mo2 has 6 O (5 at 1.67 to 2.03 and 1 at 2.38 Å) [MoO₆ octahedron, uneven bonds, angles 74 to 110°]. Mo3 has 6 O (1 at 1.67, 4 at 1.88 to 1.98 and 1 at 2.41 Å) [MoO₆ octahedron, uneven bonds, angles 72 to 103°]. O1, O2 and O3 have 2 Mo at 1.86 to 1.89 Å (161 to 180° apart). O4 has 1 Mo at 1.69 Å and 1 K at 3.04 Å. O5 has 1 Mo at 1.69 Å and 1 K at 2.68 Å. O6, O7 and O8 have 3 Mo (2 at 1.87 to 1.98 and 1 at 2.29 to 2.38 Å, the nearest two 145 to 162° apart). O9 has 1 Mo at 1.67 Å and 2 K at 2.94 and 3.01 Å. O10 has 1 Mo at 1.67 Å and 2 K at 2.95 and 3.33 Å. O11 has 3 Mo (1 at 1.94, 1 at 2.03 and 1 at 2.41 Å, the nearest two 106° apart) and 1 K at 2.91 Å. The shortest Mo–Mo distance is 3.17 Å.", "Formation energy: −1.968 eV per atom, from bcc K (space group Im-3m), bcc Mo (space group Im-3m) and O₂ molecules.", "Magnetism: ferromagnetic, with a net moment of 0.33 μB per formula unit (μ₀M = 0.006 T). The pairs that O bridges at over 140° are Mo–O–Mo at 3.67 Å (161°) and 3.82 Å (162°). The moments within atomic spheres, whose radii are about 0.4 of each atom's shortest bond and so grow with it, are Mo2 0.06 μB. r²SCAN gives smaller moments or none. These came from a start with parallel high spins in PBE0, which ended 2 meV per atom below its run from r²SCAN's state, before any atom moved. Opposed spins of that size weren't tried, so they may lie lower.", "A second start, from d or f orbitals that a U had ordered, didn't converge. So a lower state with a gap may have been missed, which can lie 0.1 eV per atom or more below this one.", "r²SCAN had relaxed the crystal to 14.21 Å³ per atom.", "Band gap (PBE0): not settled. The run ends with no gap, but an unscreened hybrid keeps a slight overlap of bands that its start had, so a gap of a few tenths of an eV isn't ruled out."], "on_the_method": {"caveats": ["A second start, from d or f orbitals that a U had ordered, didn't converge. So a lower state with a gap may have been missed, which can lie 0.1 eV per atom or more below this one."]}}, "run_times": {"this_calculation": ["The learned potential PET-MAD, first guess at the structure, which DFT may not use (43 atoms): 21 s on 4 vCPUs (AMD EPYC).", "r²SCAN single point, 14 runs (43 atoms): from 12 s (36 k-points, light settings) to 2.3 min (135 k-points, spin-polarised) on 16 vCPUs, summing to 11 min.", "r²SCAN single point (43 atoms, 12 k-points): 11 s on 4 vCPUs (AMD EPYC).", "r²SCAN relaxation (43 atoms, 72 k-points, 6 steps): 63 s on 16 vCPUs (Intel Xeon).", "r²SCAN+U single point, 16 runs (43 atoms): from 13 s (36 k-points, spin-polarised, light settings) to 3.2 min (147 k-points, spin-polarised) on 16 vCPUs, summing to 14 min.", "r²SCAN+U search for the lowest filling of the orbitals, 2 runs (43 atoms, 6 k-points, spin-polarised, light settings): 27 s to 7.7 min each on 4 vCPUs (AMD EPYC).", "PBE0 single point, 2 runs (43 atoms, 12 k-points): 4.6 to 12 min each on 16 vCPUs (AMD EPYC).", "PBE0 single point (43 atoms, 12 k-points, spin-polarised): 12 min on 32 vCPUs (Intel Xeon).", "PBEsol+U single point (43 atoms, 6 k-points, spin-polarised): 19 s on 4 vCPUs (AMD EPYC).", "PBE0 single point, with its SCF unconverged, 2 runs (43 atoms, 12 k-points, spin-polarised): 99 s to 3.1 min each on 32 vCPUs (AMD EPYC).", "PBE0 relaxation (43 atoms, 12 k-points, spin-polarised, 9 steps): 29 min on 32 vCPUs (AMD EPYC).", "PBE0 relaxation (43 atoms, 12 k-points, 9 steps): 47 min on 16 vCPUs (Intel Xeon).", "Together these used 49 vCPU-hours."]}}